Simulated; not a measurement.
{"formula": "Ag2NiGeS4", "space_group": "P1", "property": "refractive index and optical absorption", "method": {"name": "r²SCAN by independent particles, moved to HSE06's gap, without excitons, local fields, phonons or spin–orbit coupling", "program": "dft", "known_error": "We have no test on magnets, and in our tests on 54 other crystals with direct gaps over 1.2 eV, it missed the refractive index measured below the gap by 3% on average."}, "notes": ["HSE06 can open a false gap in a magnetic chalcogenide, pnictide or intermetallic compound of V, Cr, Fe, Co or Ni that is really a metal, or make a real gap far too wide: in one of our tests three times the measured one.", "The onsets share the error of HSE06's gap. In our tests on 44 magnetic insulators of 3d metals, HSE06 missed the measured gap, mostly an edge of absorption, by 0.7 eV on average, and was usually too wide.", "The remaining notes are on the crystal's structure and ground state.", "r²SCAN can choose the wrong magnetic order, or give one to a crystal that really has none."], "caution": "Some of these results are doubtful; see the notes after them.", "values": {"refractive_index_at_long_wavelengths": 2.69, "electronic_permittivity": 7.24, "refractive_index_at_589_nm": 3.29, "refractive_index_at_589_nm_by_polarisation": {"at 43° from c": 3.13, "at 39° from a": 3.27, "at 52° from c": 3.46}, "birefringence_at_long_wavelengths": 0.153, "birefringence_at_589_nm": 0.328, "abbe_number": null, "onset_of_direct_absorption_at_1_per_μm_eV": 1.9, "onset_above_band_gap_eV": 0.23, "onset_of_direct_absorption_at_10_per_μm_eV": 2.27, "direct_absorption_at_589_nm_per_μm": 3.0, "efficiency_of_an_ideal_solar_cell_0.5_μm_thick_by_direct_absorption_percent": 20.8}, "structure": {"cell": {"a": 5.57, "b": 5.733, "c": 6.434, "alpha": 65.39, "beta": 65.17, "gamma": 89}, "sites": [["Ag", "1a", 0, 0, 0], ["Ag", "1a", 0.2434, 0.7307, 0.5095], ["Ni", "1a", 0.4709, 0.5103, 0.0043], ["Ge", "1a", 0.7534, 0.2592, 0.4972], ["S", "1a", 0.129, 0.1624, 0.2597], ["S", "1a", 0.4332, 0.8983, 0.7351], ["S", "1a", 0.6402, 0.5928, 0.2361], ["S", "1a", 0.8236, 0.3782, 0.7605]], "relaxed_in": "r²SCAN", "starting_structure": "a calculated one from the Alexandria database"}, "ground_state": {"method": "r²SCAN", "program": "dft", "energy_above_hull_meV_per_atom": 16, "magnetic_order": "antiferromagnetic"}, "notes_on_the_results": {"notes": ["Every transition is moved up by 1.37 eV, which makes the least direct gap 1.90 eV, as in HSE06. The band gap in HSE06 is 1.68 eV, and without phonons nothing is absorbed between the two.", "The transition across r²SCAN's least direct gap is weak: its Kane energy 2|p|²/m is 0.11 eV, as a mean over polarisations. The first transition at that point whose mean Kane energy is 1 eV or more lies 1.42 eV higher.", "Some polarisation reaches 1 per μm at 1.90 eV, and at 2.15 eV all of them do, a spread of 0.25 eV. The first polarisation lies at 40° from b and the last at 44° from c, 85° apart.", "Up to 9 eV, the mean ε₂, smoothed, has peaks of 6.3 at 2.5 eV, 4.3 at 4.0 eV, 7.1 at 6.6 eV and 6.7 at 7.8 eV.", "Light of 589 nm lies above the direct gap, so the index there is the real part of a complex one, which we haven't tested and which can change fast with the wavelength. The mean index doesn't rise from 656 nm to 486, where it is 3.16 and 3.01, so it has no Abbe number.", "Sunlight (AM1.5G) offers 23.1 mA/cm² above the band gap of 1.68 eV, of which a film 500 nm thick on a mirror, with no reflection at its front, absorbs 16.5 by direct transitions. With only the radiative loss of a perfect absorber with that gap, a film's efficiency would be 20.8%. That is as uncertain as the absorption near the edge.", "The shift exceeds the gap that it corrects, so the strength of the absorption near the edge is uncertain. Where that absorption is strong, the index is uncertain too, even at long wavelengths. In a magnet one shift for all transitions is crude, and those within an ion's own shell, which colour many such crystals, are missing.", "The remaining notes are on the crystal's structure and ground state.", "The crystal's relaxation began in space group I-4 with 8 atoms in the primitive cell, and didn't keep that symmetry.", "Without a U, the gap in r²SCAN of a compound with moments on an open d shell can be several times too narrow."]}, "run_times": {"this_property": ["HSE06 single point with band energies (16 atoms, 24 k-points, bands at 6 k-points, spin-polarised): 2.0 min on 16 vCPUs (AMD EPYC).", "r²SCAN single point with independent-particle optics, 2 runs (16 atoms, 140 k-points, spin-polarised): 3.6 min (1 k-point for the optics, 33 empty bands) and 25 min (74 empty bands) on 16 vCPUs (AMD EPYC).", "Together these used 8.2 vCPU-hours."]}}